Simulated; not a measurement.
{"formula": "UPt4Au", "space_group": "F-43m", "property": "Bader charges", "method": {"name": "r²SCAN, with Bader's analysis of the density", "program": "our DFT code", "known_error": "In our tests on over 100 crystals, our DFT code's and VASP's mean charges of an element differed by 0.01 e in the median, and by about 0.3 e at most, in perchlorates, where our DFT code's match a calculation with all the electrons."}, "notes": ["A Bader charge is not an oxidation state: in a salt it's usually smaller, and in an alloy it also counts how the atoms share the space.", "Our own script averages the atoms' charges, and gives any maximum of the density on a bond between two like atoms of a non-metal or metalloid to those atoms.", "Electrons between the atoms, as in an electride, count as an atom's unless the density has a maximum there.", "The values leave out spin–orbit coupling.", "The remaining notes are on the crystal's structure and ground state.", "A partly filled 5f shell has several states in r²SCAN, and a calculation can end in one that is up to 0.1 eV per atom above the lowest, with another gap and another ranking of the magnetic orders. In our tests, r²SCAN's volumes for metals with moments on uranium ran from 4% too small to 7% too large.", "DFT can miss strong correlation in the 5f bands of uranium, so the real states at the Fermi level may be quite different.", "r²SCAN can give a metal moments that are too large, or that the real one lacks, and can choose the wrong order."], "caution": "The crystal's structure or ground state is in some doubt; see the notes after the results.", "structure": {"cell": {"a": 7.54}, "sites": [["U", "4a", 0, 0, 0], ["Pt", "16e", 0.6245, 0.6245, 0.6245], ["Au", "4c", 0.25, 0.25, 0.25]], "relaxed_in": "r²SCAN", "starting_structure": "a calculated one from the Materials Project"}, "values": {"mean_charges_e": {"U": 1.92, "Pt": -0.41, "Au": -0.27}, "mean_basin_volumes_Å3": {"U": 18.3, "Pt": 17.3, "Au": 19.8}}, "ground_state": {"method": "r²SCAN", "program": "our DFT code", "energy_above_hull_meV_per_atom": 0, "magnetic_order": "antiferromagnetic"}, "notes_on_the_results": {"notes": ["The remaining notes are on the crystal's structure and ground state.", "The ground state's moments on uranium are the spins alone, without the orbital moments that spin–orbit coupling brings. The real moments on uranium, and their order, may be quite different, and in many such metals they vanish.", "In its magnetic order, a distortion strains the crystal by up to 0.4% and shifts atoms by up to 0.03 Å, which is averaged out in the structure that is given.", "Spin–orbit coupling takes the ground state's density of states at the Fermi level from 0.52 to 0.65 per eV per atom."]}, "run_times": {"this_property": ["Our DFT code, r²SCAN single point with Bader charges (12 atoms, 500 k-points, spin-polarised): 74 s on 16 vCPUs (Intel Xeon)."]}}